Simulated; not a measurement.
{"formula": "YAl3(BO3)4", "space_group": "R32", "property": "the elastic constants, and the bulk, shear and Young's moduli", "method": {"name": "small strains, starting from the crystal as relaxed in PBEsol", "program": "our DFT code", "run_in": "PBEsol", "as_run": ["Our DFT code strained the relaxed crystal, in PBEsol."], "by_quantity": ["bulk modulus: PBEsol, Hill's mean"], "in_general": "The cell is strained slightly along each independent direction, its atoms are relaxed, and the elastic constants are read from the stresses, in the ground state's own method and magnetic order. The moduli are Hill's means for a dense polycrystal at 0 K. They say how a perfect crystal gives at first, and nothing of when it yields or breaks. Our DFT code, VASP or ABINIT gives the forces and stresses, and our own scripts fit the constants to them. Outside our DFT code they also relax the atoms, and they correct VASP's stress for its cutoff."}, "notes": ["Our DFT code strained the relaxed crystal, in PBEsol."], "values": {"bulk_modulus_in_GPa": 196, "shear_modulus_in_GPa": 84, "Young's_modulus_in_GPa": 221}, "structure": {"cell": {"a": 9.3, "c": 7.209}, "sites": [["Y", "3a", 0, 0, 0], ["Al", "9d", 0.4446, 0, 0], ["B", "3b", 0, 0, 0.5], ["B", "9e", 0.5566, 0, 0.5], ["O", "9e", 0.1489, 0, 0.5], ["O", "9e", 0.4081, 0, 0.5], ["O", "18f", 0.0329, 0.8167, 0.1874]], "relaxed_in": "PBEsol", "starting_structure": "a calculated one from the Materials Project"}, "notes_on_the_results": {"notes": ["Elastic constants in GPa (atoms relaxed under strains of about 1%, x along a and y in the plane of a and b): C₁₁ = 397, C₁₂ = 205, C₁₃ = 97.2, C₃₃ = 258, C₄₄ = 69.3, C₁₄ = 26.2.", "A polycrystal, by Hill's mean: bulk modulus 196 GPa, shear modulus 84.0 GPa, Young's modulus 221 GPa, Poisson's ratio 0.31."]}, "run_times": {"this_calculation": ["Our DFT code, PBEsol relaxation in a fixed cell for the elastic constants, 4 runs (20 atoms, 100 k-points): from 14 s (6 steps) to 32 s (8 steps) on 16 vCPUs, summing to 85 s.", "Our DFT code, PBEsol relaxation in a fixed cell for the elastic constants (20 atoms, 100 k-points, 3 steps): 11 s on 4 vCPUs (AMD EPYC).", "Together these used 23 vCPU-minutes."]}}